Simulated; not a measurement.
{"formula": "Ag2ZnAl", "space_group": "P4/mmm", "property": "optical response and colour of a metal", "method": {"name": "r²SCAN", "program": "dft", "known_error": "In our tests on 21 metals, its reflectance near 633 nm missed the measured one by 4 percentage points in the median, but by 19 to 28 in copper, TiN and AuAl₂, and in an earlier test by 38 in VN."}, "notes": ["The spectrum is that of independent particles, without local fields or spin–orbit coupling. The free electrons' damping isn't calculated, but taken as 0.1 eV. The transitions between bands are smeared by 0.1 eV, and their lifetimes, which would smooth peaks and dips, are left out.", "A reflectance is a flat surface's at normal incidence, and the colour is that of its mirror reflection in daylight. They and ε are means over polarisations. The film is free-standing and has that mean ε, and the sunlight is AM1.5G. The sphere is far smaller than the wavelength, and a value for a range is a mean over photon energy.", "r²SCAN puts the filled d bands of Ag too high, so any transitions from them begin too low, in a true metal by some tenths of an eV.", "The lowest plasmon is taken as the first energy at which ε₁ rises through zero with an ε₂ under 2, or under 5 if that zero is sharp. The strongest peak of energy loss can lie far higher. Over 8 eV ε₁ often grazes zero, so the plasmon can be many eV wide, and another zero could have counted. Its energy hasn't been tested against measurement."], "values": {"unscreened_plasma_energy_of_free_electrons_eV": 7.98, "polarisation_of_plasmon_and_onset": "none, as they are those of the mean ε", "lowest_plasmon_eV": 11.95, "interband_onset_eV": null, "reflectance_percent": {"450 nm": 67, "550 nm": 66, "633 nm": 65, "650 nm": 65}, "permittivity_at_633_nm": {"ε1": -9.2, "ε2": 26}, "interband_ε2": {"0.5 eV": 14, "0.75 eV": 20, "1 eV": 5.5, "1.25 eV": 8.8, "1.5 eV": 23, "2 eV": 25, "3 eV": 13, "5 eV": 2.2}, "plasmonic_quality_−ε1/ε2_at_633_nm": 0.35, "colour_CIELAB": {"L*": 85, "a*": 0, "b*": -1, "C*": 1}, "sunlight_absorbed_by_an_opaque_piece_percent": 28, "daylight_through_a_10_nm_film_percent": 17, "width_of_hyperbolic_range_eV": 0.0, "absorption_of_a_small_sphere_in_water_um2_per_um3": {"400 to 700 nm": 12, "700 to 1350 nm": 4.9}, "mean_interband_ε2_from_800_to_2500_nm": 14}, "structure": {"cell": {"a": 4.484, "c": 3.131}, "sites": [["Ag", "2e", 0, 0.5, 0.5], ["Zn", "1a", 0, 0, 0], ["Al", "1c", 0.5, 0.5, 0]], "relaxed_in": "r²SCAN", "starting_structure": "a calculated one from the Alexandria database"}, "ground_state": {"method": "r²SCAN", "program": "dft", "energy_above_hull_meV_per_atom": 28, "magnetic_order": "none"}, "notes_on_the_results": {"notes": ["With the transitions between bands, the lowest plasmon lies at 11.95 eV, where the mean ε₁ rises through zero and ε₂, with the free electrons' part, is 1.5.", "Up to 8 eV, the mean ε₂ of the transitions between bands has local peaks of 24 at 0.7 eV and 27 at 1.8 eV. It is already over 1 at 0.3 eV, the lowest energy that is looked at, so no onset is given. A clear window, in which it stays under 1 just above the plasmon, is looked for only where the plasmon lies under 5 eV.", "Between 0.5 and 5 eV, a small sphere of it in water absorbs with its most prominent peak at 1.34 eV, where its cross-section for each volume is 8.1 μm² per μm³ and ε is −9.6 + 12i for the polarisation that absorbs most. By 5 eV that cross-section has risen further, to 229. The sphere's plasmon needs ε₁ near −3.5 and a small ε₂.", "From 7.67 eV to 7.95 eV, ε₁ is negative for one polarisation and positive for another. But to count as hyperbolic it has to be larger in size than ε₂ in both, and no such range is 0.05 eV wide. Within that stretch it comes nearest at 7.80 eV, where ε is −0.20 + 2.7i across c and 0.03 + 2.7i along c."]}, "run_times": {"this_property": ["r²SCAN single point with independent-particle optics (4 atoms, 882 k-points, 441-point k-mesh for the optics, 47 bands, k·p interpolation between the k-points): 41 s on 4 vCPUs (Intel Xeon)."]}}